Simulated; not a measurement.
{"formula": "ZnSO4·7H2O", "space_group": "P2_12_12_1", "property": "the elastic constants, and the bulk, shear and Young's moduli", "method": {"name": "small strains, starting from the crystal as relaxed in vdW-DF2", "program": "VASP 6.6.1", "run_in": "vdW-DF2", "as_run": ["VASP strained the relaxed crystal, in vdW-DF2."], "in_general": "The cell is strained slightly along each independent direction, its atoms are relaxed, and the elastic constants are read from the stresses, in the ground state's own method and magnetic order. The moduli are Hill's means for a dense polycrystal at 0 K. They say how a perfect crystal gives at first, and nothing of when it yields or breaks. Our DFT code, VASP or ABINIT gives the forces and stresses, and our own scripts fit the constants to them. Outside our DFT code they also relax the atoms, and they correct VASP's stress for its cutoff.", "caveats": ["The moduli of chains, molecules or separate atoms can depend strongly on how dispersion forces are treated. In our tests on seven such crystals, rVV10 multiplied r²SCAN's bulk modulus by 1.0 to 2.1, most in a noble gas and least in those with hydrogen bonds."]}, "notes": ["VASP strained the relaxed crystal, in vdW-DF2.", "The moduli of chains, molecules or separate atoms can depend strongly on how dispersion forces are treated. In our tests on seven such crystals, rVV10 multiplied r²SCAN's bulk modulus by 1.0 to 2.1, most in a noble gas and least in those with hydrogen bonds."], "structure": {"cell": {"a": 6.845, "b": 12.085, "c": 12.265}, "sites": [["Zn", "4a", 0.0412, 0.081, 0.3949], ["H", "4a", -0.007, 0.5206, 0.3685], ["H", "4a", 0.0135, 0.8958, 0.5247], ["H", "4a", 0.023, 0.6384, 0.8889], ["H", "4a", 0.0533, 0.5696, 0.482], ["H", "4a", 0.1036, 0.2674, 0.2789], ["H", "4a", 0.126, 0.7649, 0.1975], ["H", "4a", 0.0911, 0.9064, -0.0042], ["H", "4a", 0.2183, 0.5832, 0.9375], ["H", "4a", 0.162, 0.7831, 0.9669], ["H", "4a", 0.1909, 0.8774, 0.4447], ["H", "4a", 0.1884, 0.4209, 0.7238], ["H", "4a", 0.1977, 0.9212, 0.7239], ["H", "4a", 0.2404, 0.5422, 0.6809], ["H", "4a", 0.2537, 0.9538, 0.2457], ["S", "4a", 0.0053, 0.2226, 0.8227], ["O", "4a", 0.003, 0.244, 0.332], ["O", "4a", 0.0171, 0.348, 0.8243], ["O", "4a", 0.0682, 0.5042, 0.4349], ["O", "4a", 0.0744, 0.1765, 0.9293], ["O", "4a", 0.0645, 0.9166, 0.4527], ["O", "4a", 0.1053, 0.6315, 0.9547], ["O", "4a", 0.1352, 0.1794, 0.7302], ["O", "4a", 0.2012, 0.6863, 0.6987], ["O", "4a", 0.1935, 0.0285, 0.2437], ["O", "4a", 0.1866, 0.862, 0.954], ["O", "4a", 0.2396, 0.5378, 0.1676]], "relaxed_in": "vdW-DF2", "starting_structure": "a measured one from the Crystallography Open Database"}, "values": {"bulk_modulus_in_GPa": 26, "shear_modulus_in_GPa": 10, "Young's_modulus_in_GPa": 28}, "notes_on_the_results": {"notes": ["Elastic constants in GPa (atoms relaxed under strains of about 1%, x along a and y in the plane of a and b): C₁₁ = 36.4, C₁₂ = 21.5, C₁₃ = 21.2, C₂₂ = 41.7, C₂₃ = 20.0, C₃₃ = 33.3, C₄₄ = 11.1, C₅₅ = 9.8, C₆₆ = 17.3.", "A polycrystal, by Hill's mean: bulk modulus 26.2 GPa, shear modulus 10.4 GPa, Young's modulus 27.5 GPa, Poisson's ratio 0.32."]}, "run_times": {"this_calculation": ["The learned potential PET-OMat, finite-difference Hessian to precondition DFT's relaxation, 7 runs (108 atoms): 41 to 84 s each on 4 vCPUs, summing to 8.3 min.", "VASP, vdW-DF2 relaxation in a fixed cell for the elastic constants, 7 runs (108 atoms, 24 k-points): from 27 min (3 steps) to 2.0 h (8 steps) on 32 vCPUs (AMD EPYC), summing to 9.4 h.", "Together these used 302 vCPU-hours."]}}